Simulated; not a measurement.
{"step": "Hf(N(CH3)2)4* + H* → Hf(N(CH3)2)3* + HN(CH3)2*", "face": "HfN(100)", "about": "Part of a network of reactions for the thermal atomic layer deposition of HfN on itself. The slab was cut from the crystal at rev-vdW-DF2's lattice (a = 4.529 Å), and is 6.9 Å thick, with its lowest 50% of atoms held and Hf and N outermost. In rev-vdW-DF2 it had the lowest surface energy of 6 endings with the film's own formula, of 6 low-index faces that aren't polar, each in its smallest cell. In rev-vdW-DF2's tests of this slab with Cl, CO and an adatom, a finer k-mesh than the energies' moved an energy of adsorption by up to 0.02 eV (1.1%), a wider cell (where the site was the same) by 0.01 eV (0.6%), and more held layers by 0.07 eV (3.0%), where the percentages are of those energies' mean size. Its low work function can bring the program's warning of density in the vacuum, but 7.5 Å more vacuum moved the energies of NH₃, NH₂ and Br by at most 0.001 eV (0.1% of their binding). Vibrations are taken on a rigid slab, so by the reduced mass the stretch of a bond to one of its N, other than H's, can be a quarter or more too low.", "method": "Plane-wave PAW DFT in our DFT code. rev-vdW-DF2 made the structures and vibrations, from starts that learned potentials proposed, and r²SCAN+rVV10, optB88-vdW and RPBE are single points on those structures. optB88-vdW is close kin to rev-vdW-DF2, so their agreement shows little, and RPBE has no dispersion, so it binds large fragments too weakly. A star marks what is adsorbed. Each fragment is alone in its cell on a clean face, where a film that grows is crowded and rough. Energies are electronic, with no zero-point energy unless they say so. The slab is Hf60N60, with its lowest 60 atoms held, in a cell of 1.54 nm² by 27.5 Å, with a dipole correction. Its k-mesh is 2×2 shifted for structures and 3×3 shifted for energies, which are extrapolated from a Gaussian smearing of 0.2 eV. Each energy had a search for lower electronic states. rev-vdW-DF2's also tested for a magnet, and the other methods have spin only where it found one. Wavenumbers are with the slab held still, so by the reduced mass the stretch of a bond to one of its atoms is too low, by up to about half where that atom is much the lighter. Reactants and products are each at their lowest found, and apart, from runs that aren't among those timed here. For a metal complex that any cycle doses, a whole silane, H2, O2, O3 and N2O, that is only among the forms in which it lands from the gas. Atoms count as bonded within 1.22 times the sum of their covalent radii plus 0.1 Å, and hollows of different stacking aren't told apart.", "search": "The learned potential PET-MAD began 18 scans and 40 guesses with the bonds half made, and refined the lowest, which it also tried at 24 other places. Another learned potential climbed from 32 copies of the lowest tops. DFT tried 2 of the lowest paths, and a lower one may exist. Moves between sites and conformers are taken to be faster than the step. One calculator jumped between all these structures, which is the likely cause of any warning on its trajectory's energy.", "known_errors": ["Against 15 barriers of small molecules on Ru, Rh, Ir and NiAl, derived from measurements (three are those of functionals that match molecular beams, one of them RPBE), the mean absolute error was 0.41 eV (46% of the mean size) in rev-vdW-DF2, 0.50 (55%) in r²SCAN+rVV10, 0.35 (39%) in optB88-vdW and 0.16 (18%) in RPBE. On average rev-vdW-DF2 put the 7 from the gas 0.56 eV (77%) too low, the 5 splittings on the surface 0.29 eV (31%) too low and the 3 recombinations 0.28 eV (22%) too high. In rev-vdW-DF2, 29 differences between them of over 0.2 eV (0.87 on average) were 58% off, and 86% had the right sign. So rev-vdW-DF2 missed our pass mark (0.2 eV and 25%, with differences under 50% off and 85% right in sign). RPBE met it. Trends between faces are barely tested. No measured case had a halogen, a precursor or a large ligand, or was on Mo or a silicide.", "In all 26 whole reactions that were checked against tabulated enthalpies (of metal halides, carbonyls and RuO₄), all four methods put the way from the gaseous precursor to the film too far uphill, by a mean 1.6 to 1.9 eV a molecule (47% to 57% of the mean size). Their spread doesn't show this error, and how it's shared among the steps is unknown.", "A random 162 steps were searched again on PET-MAD alone, about three times as hard and from another seed. In rev-vdW-DF2 its top was over 0.1 eV lower (about 14% of a typical barrier) in 24, and that much higher in 11. Only 10 of the lower ones were converged saddles that lead to the products, and those were at most 0.5 eV lower.", "As a test of the program alone, VASP made r²SCAN+rVV10 single points on the same structures for 1099 steps of smaller fragments without spin. Its barriers differed from our DFT code's by a mean 0.004 eV (0.6% of their mean size), and by at most 0.03."], "outcome": "The top is a saddle that was converged on DFT's forces, with a negative curvature along its mode. DFT relaxations from its two sides gave the structures before and after it. Those could stop at 0.05 eV/Å, so either may be a shelf and no true minimum. It's the highest point of a path of several stages, not all of which DFT followed.", "top_above_the_reactants_eV": {"rev-vdW-DF2": 1.6, "r²SCAN+rVV10": 1.75, "optB88-vdW": 1.76, "RPBE": 1.73, "range": "0.16 eV, 9% of their mean size (0.16 eV without RPBE)"}, "reaction_energy_eV": {"rev-vdW-DF2": 0.29, "r²SCAN+rVV10": 0.42, "optB88-vdW": 0.4, "RPBE": -0.02, "range": "0.44 eV, 156% of their mean size (0.13 eV without RPBE)", "signs": "too near zero to tell"}, "rates": {"about": "By transition-state theory, at kT/h over the highest in free energy of the top and the two sides, with no tunnelling, diffusion or count of equivalent paths. Where two fragments meet, a constant is per site, and is to be multiplied by both coverages. The adsorbate's atoms vibrate harmonically on a rigid slab, with imaginary modes and those under 50 cm⁻¹ raised to that, which understates the entropy of what is loosely bound.", "°C": [200, 300, 400], "forward": {"rev-vdW-DF2_zero_point_change_to_the_top_eV": 0.03, "rev-vdW-DF2_prefactor_over_the_top_at_300_°C_per_s": "8.2e+11", "log10_rate_constant_per_s": {"rev-vdW-DF2": [-5.5, -2.5, -0.4], "r²SCAN+rVV10": [-7.1, -3.8, -1.5], "optB88-vdW": [-7.2, -3.8, -1.5], "RPBE": [-6.9, -3.6, -1.3], "range": [1.7, 1.3, 1.1], "range_without_RPBE": [1.7, 1.3, 1.1]}}, "backward": {"rev-vdW-DF2_zero_point_change_to_the_top_eV": -0.1, "rev-vdW-DF2_prefactor_over_the_top_at_300_°C_per_s": "6.5e+10", "log10_rate_constant_per_s": {"rev-vdW-DF2": [-2.1, 0.1, 1.7], "r²SCAN+rVV10": [-2.2, 0.0, 1.6], "optB88-vdW": [-2.6, -0.2, 1.4], "RPBE": [-6.7, -3.7, -1.5], "range": [4.6, 3.8, 3.2], "range_without_RPBE": [0.5, 0.3, 0.3]}}}, "in_rev-vdW-DF2": {"apart": {"Hf(N(CH3)2)4*": "Hf to 4 Hf and 1 N; N to 1 Hf (×3)", "H*": "H to 1 Hf", "Hf(N(CH3)2)3*": "Hf to 4 Hf and 1 N; N to 1 Hf (×2)", "HN(CH3)2*": "N to 1 Hf"}, "along_the_path": {"before": {"eV_against_the_top_on_the_structures_mesh": -2.38, "parting_Hf1–N33_Å": 2.09, "forming_N33–H38_Å": 2.82, "bonded": "Hf to 4 Hf and 1 N; N to 1 Hf (×3); H to 1 Hf"}, "top": {"eV_against_the_top_on_the_structures_mesh": 0.0, "parting_Hf1–N33_Å": 2.26, "forming_N33–H38_Å": 1.25, "bonded": "Hf to 4 Hf and 1 N; N to 1 Hf (×2)"}, "after": {"eV_against_the_top_on_the_structures_mesh": -0.65, "parting_Hf1–N33_Å": 2.45, "forming_N33–H38_Å": 1.03, "bonded": "Hf to 4 Hf and 1 N; N to 1 Hf (×3)"}}, "at_the_top": {"bonds_to_the_slab_Å": {"Hf1–N(s)": [2.19], "Hf1–Hf(s)": [3.17, 3.22, 3.23, 3.4], "N6–Hf(s)": [2.31], "N24–Hf(s)": [2.33]}, "own_bonds_Å": {"Hf1–N6": 2.33, "C2–N6": 1.47, "N6–C7": 1.47, "Hf1–C11": 2.74, "Hf1–N15": 2.11, "C11–N15": 1.47, "N15–C16": 1.45, "Hf1–N24": 2.39, "C20–N24": 1.47, "N24–C25": 1.47, "Hf1–N33": 2.26, "C29–N33": 1.46, "N33–C34": 1.47, "Hf1–H38": 2.12, "N33–H38": 1.25}, "bader_charge_e": -0.54, "bader_charges_e": {"Hf1": 2.0, "C2": 0.3, "N6": -1.21, "C7": 0.31, "C11": 0.29, "N15": -1.17, "C16": 0.34, "C20": 0.3, "N24": -1.19, "C25": 0.3, "C29": 0.33, "N33": -1.06, "C34": 0.32}, "work_function_eV": {"clean": 2.87, "with_it": 2.38}, "d_band_centre_of_the_bonded_atoms_when_clean_eV": 1.44, "largest_move_of_a_slab_atom_Å": 0.15, "wavenumbers_cm-1": "1144i 51 66 72 77 89 105 124 134 139 142 148 172 184 188 212 226 231 238 244 252 254 259 263 275 285 293 296 327 349 356 361 370 394 409 420 480 482 488 496 888 891 896 904 1015 1016 1023 1046 1056 1058 1061 1065 1086 1091 1098 1100 1110 1113 1116 1122 1188 1197 1205 1213 1293 1355 1359 1372 1375 1386 1389 1391 1404 1406 1408 1411 1416 1420 1424 1425 1432 1435 1441 1442 1447 1450 1456 1458 1466 1476 2682 2740 2804 2824 2827 2836 2848 2860 2860 2871 2874 2885 2886 2891 2897 2928 2930 2945 2983 2992 3018 3024 3029 3063", "structure_Å": "Hf1 0.00 0.00 2.27; C2 -2.44 -2.17 2.82; H3 -3.06 -1.36 2.43; H4 -2.45 -2.13 3.93; H5 -2.90 -3.14 2.54; N6 -1.07 -2.07 2.30; C7 -0.35 -3.25 2.81; H8 0.71 -3.22 2.53; H9 -0.44 -3.33 3.91; H10 -0.80 -4.19 2.41; C11 1.31 -1.17 4.37; H12 1.50 -2.22 4.65; H13 0.21 -1.03 4.48; H14 1.80 -0.52 5.12; N15 1.77 -0.86 3.02; C16 3.20 -1.10 3.00; H17 3.45 -2.18 3.07; H18 3.66 -0.72 2.07; H19 3.71 -0.59 3.85; C20 2.48 2.14 2.94; H21 3.11 1.32 2.57; H22 2.99 3.10 2.71; H23 2.43 2.07 4.05; N24 1.14 2.09 2.32; C25 0.48 3.34 2.71; H26 1.01 4.23 2.26; H27 0.54 3.52 3.80; H28 -0.57 3.35 2.40; C29 -2.94 0.80 3.95; H30 -3.18 0.00 4.66; H31 -3.44 0.59 2.99; H32 -3.33 1.75 4.34; N33 -1.49 0.89 3.72; C34 -0.86 1.52 4.88; H35 0.23 1.58 4.76; H36 -1.25 2.55 5.05; H37 -1.07 0.93 5.79; H38 -1.51 1.45 2.60; Hf(s) -1.06 -2.00 -0.01; Hf(s) 1.28 1.92 0.01; Hf(s) 2.10 -1.24 -0.10; Hf(s) -1.87 1.17 -0.01; N(s) 0.13 -0.06 0.08"}}, "notes": ["Whatever has over nine atoms other than H is in a wider cell than the rest. Each energy is taken against its own cell's clean slab."], "notes_on_the_results": {"doubts": ["The minimum just before the top, with the reactants side by side, lies 0.77 eV below them apart, so the barrier from there is that much higher."]}, "run_times": ["a search for a fragment's poses with the learned potential PET-MAD (157 atoms): 3,735 s on 16 vCPUs (Intel Xeon).", "a search for a step's saddles with the learned potential PET-MAD (158 atoms): 2,776 s on 16 vCPUs (Intel Xeon).", "rev-vdW-DF2 search for a saddle and its ends in our DFT code, with the learned potential PET-MAD choosing the steps, 2 runs (158 atoms): 2,474 to 6,361 s each on 16 vCPUs (AMD EPYC, Intel Xeon).", "rev-vdW-DF2 relaxation of a slab in our DFT code (120 atoms): 125 s on 16 vCPUs (AMD EPYC).", "a run of our DFT code that needed more memory, 2 runs (120 to 158 atoms): 288 to 345 s each on 16 vCPUs (AMD EPYC).", "rev-vdW-DF2 single point on a slab in our DFT code, with a search for lower electronic states, 2 runs (120 to 158 atoms): 661 to 1,102 s each on 32 vCPUs (AMD EPYC, Intel Xeon).", "r²SCAN+rVV10 single point on a slab in our DFT code, with a search for lower electronic states, 2 runs (120 to 158 atoms): 528 to 994 s each on 16 vCPUs (AMD EPYC, Intel Xeon).", "optB88-vdW single point on a slab in our DFT code, with a search for lower electronic states, 2 runs (120 to 158 atoms): 323 to 393 s each on 16 vCPUs (Intel Xeon).", "RPBE single point on a slab in our DFT code, with a search for lower electronic states, 2 runs (120 to 158 atoms): 226 to 316 s each on 16 vCPUs (Intel Xeon).", "rev-vdW-DF2 single point on a slab in our DFT code, with a search for lower electronic states (120 atoms): 122 s on 16 vCPUs (AMD EPYC).", "searches for saddles and their ends with a learned potential, and not DFT (158 atoms): 30 s on one shared H100.", "rev-vdW-DF2 force constants of an adsorbate by finite differences in our DFT code, 7 runs (158 atoms): 1,443 to 3,084 s each on 16 vCPUs (AMD EPYC, Intel Xeon)."]}